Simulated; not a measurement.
{"formula": "BaTiS3", "space_group": "P6_3/mmc", "property": "surface energy and work function", "of": {"face": "(3 0 -3 1)", "terminations": ["BaS2 (out of BaS3), with Ti at 1.38 Å beneath it as cut", "BaS3, with Ti at 0.45 Å, S (out of BaS3) at 0.91 Å and Ti at 1.38 Å beneath it as cut"]}, "method": {"name": "r²SCAN on a slab", "program": "dft", "known_error": "In our r²SCAN tests, work functions were 0.2 eV too low on average and up to 0.7 (37 faces of 16 crystals), and five elements' mean surface energies within 21% of measurement; compounds' are untested."}, "notes": ["The surface stress is rough: in our test on one face of a metal, it went from 0.8 to 1.9 N/m with the mesh and the thickness.", "The cut isn't flat, but goes round some atoms.", "The cut breaks 20.7 Ba–S (3.39 to 3.53 Å), 2.4 Ti–S (2.43 Å) and 0.8 Ti–Ti (2.92 Å) bonds per nm², for the two new faces together.", "The slab's two sides differ, so its energy and stress are their means, and any pair of numbers is in the order of the terminations.", "The slab is bare and stoichiometric. A learned potential (PET-OMat) chose its cut and starting positions, from which r²SCAN relaxed it, with its middle held. A reconstruction may have been missed, and no other thickness was tried.", "The remaining notes are on the crystal's structure and ground state.", "A real form can lie above another if it is made at high pressure or temperature. DFT can also misrank two forms, as r²SCAN puts rutile above anatase, and hcp Co above bcc."], "caution": "Some of these results are doubtful; see the notes after them.", "structure": {"cell": {"a": 6.779, "c": 5.843}, "sites": [["Ba", "2c", "1/3", "2/3", 0.25], ["Ti", "2a", 0, 0, 0], ["S", "6h", 0.8351, 0.6702, 0.25]], "relaxed_in": "r²SCAN", "starting_structure": "a calculated one from the Materials Project", "slab": {"atoms": 60, "thickness_A": 11.1, "surface_cell": {"a": 6.78, "b": 18.8, "gamma": 79.6}}}, "values": {"mean_surface_energy_J_per_m2": 0.38, "work_function_eV": null, "mean_tensile_surface_stress_averaged_over_directions_N_per_m": 0.6, "outer_atoms_move_out_from_slab_middle_A": [{"Ba": -0.41, "S": -0.12}, {"S": {"least": -0.1, "greatest": 0.09}, "Ba": -0.36}]}, "ground_state": {"method": "r²SCAN", "program": "dft", "energy_above_hull_meV_per_atom": 13, "magnetic_order": "none"}, "notes_on_the_results": {"notes": ["The crystal has next to no gap, but the slab has one of 0.22 eV, and its Fermi level is taken at the middle of that. So its levels are unreliable, and aren't given as values.", "Relaxing moves S atoms by up to 1.8 Å, so the values are of a face that has rearranged, and may no longer end as it was cut.", "Relaxed in a learned potential, the crystal itself gains a little by distorting, which may have lowered this surface energy by up to 0.03 J/m².", "The atoms of so soft a crystal can stay where the learned potential left them, with forces under the limit, so the outer atoms' moves are unsure.", "The remaining notes are on the crystal's structure and ground state.", "The crystal lies 13 meV per atom above another structure of this formula, one from Alexandria in space group Cc.", "The ground state's bands, in r²SCAN, touch or overlap only slightly, and that functional can close a real gap."]}, "run_times": {"this_property": ["The learned potential PET-OMat, first guess at the structure, which DFT may not use (10 atoms): 11 s on 4 vCPUs (AMD EPYC).", "The learned potential PET-OMat, screening and relaxations of candidate slabs, 4 runs (at most 112 atoms): from 43 s (1 face) to 5.0 min (12 faces) on 16 vCPUs (AMD EPYC), summing to 9.7 min.", "r²SCAN relaxation in a fixed cell, 5 runs (cell with vacuum): from 88 s (30 atoms, 36 k-points, 7 steps) to 5.7 min (60 atoms, 12 k-points, 8 steps) on 16 vCPUs (Intel Xeon), summing to 15 min.", "r²SCAN single point, 7 runs: from 29 s (10 atoms, 1,127 k-points) to 2.9 min (40 atoms, 49 k-points, cell with vacuum) on 16 vCPUs (Intel Xeon), summing to 13 min.", "r²SCAN single point, 2 runs (10 atoms): 37 s (1,024 k-points) and 74 s (896 k-points) on 4 vCPUs (AMD EPYC).", "r²SCAN single point with band energies, 5 runs (cell with vacuum): from 76 s (30 atoms, 64 k-points, bands at 13 k-points) to 2.8 min (40 atoms, 49 k-points, bands at 20 k-points) on 16 vCPUs (Intel Xeon), summing to 11 min.", "Together these used 13 vCPU-hours.", "These runs were for 5 cuts of its faces together."]}}